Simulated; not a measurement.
{"material": "amorphous SiO₂/largely crystalline HfO₂ with an oxide layer of 75% Pa and 25% Ga", "family": "dipole layers between amorphous silica and largely crystalline hafnia", "design": {"dopant": "Pa", "codopant": "Ga", "share": 25}, "added_cations_1e14_per_cm2": {"Ga": 1.81, "Pa": 5.44}, "method": "Learned potentials made this structure. NEP89 quenched the two films, and PET-MAD relaxed them, and then, with every mass set to 25 u, melted the middle of the stack at 5000 K, held it at 3200 K for 4.5 ps, cooled it to 1400 K in 9 ps and then to 100 K, and relaxed it. r²SCAN at 500 eV (PAW, Γ point, dipole correction) then relaxed it for up to 12 steps, towards 0.12 eV/Å. Atoms tagged 0 stayed where the potentials put them, and those tagged 2 moved as one body. The undoped stacks' and crystalline oxides' values were calculated beforehand in the DFT code, with the same PAW files. A threshold shift is the vacuum step of a blank, which is the same stack with a layer of HfO₂, less this stack's.", "check_against_measurements": "This method missed its check: for six elements, differences between mean shifts were 0.32 V off, where 0.25 was allowed and predicting no change gives 0.44. That supports a large change's direction, and not its size. The other quantities are unchecked. No measured shift was compared for Ga. No measured shift was compared for Pa.", "limits": "There is no silicon channel, gate metal or fixed charge, and the layer was put at the interface by hand. The potentials have no explicit long-range electrostatics. PET-MAD's energies favour large dipoles more than r²SCAN's do, so it probably exaggerates differences between layers. The slab's free faces can set its gap. The melt's height is fixed by an assumed volume for each oxide, which the added thickness mostly repeats.", "note": "This is one small glass. Its step scatters from glass to glass by 0.6 to 1.2 V, depending on the layer, so only the mean of many is a prediction. A state's shares are as the DFT code divides it among the atoms, and another division would give other shares.", "zero_of_the_shifts": "The blank only adds HfO₂ to HfO₂, which should shift nothing, yet its vacuum step lies 0.26 ± 0.05 V from that of the stack with no layer, for an unknown cause. So the zero of these shifts is unsure by about that much, and those from the blank were mostly more negative than the measured ones. This layer's mean shift is negative from the blank and positive from the stack with no layer, so the calculation doesn't show which way it moves a threshold.", "threshold_shift_of_all_cells_V": {"mean": -0.136, "standard_error": 0.065, "cells": 128, "mean_from_the_stack_with_no_layer": 0.129}, "r2SCAN": {"vacuum_step_hafnia_less_silica_eV": -1.466, "slab_gap_eV": 2.736, "highest_filled_state_shares": {"Si": 0.0, "O": 0.94, "Hf": 0.04, "Pa": 0.02, "Ga": 0.0}, "lowest_empty_state_shares": {"Si": 0.0, "O": 0.09, "Hf": 0.0, "Pa": 0.9, "Ga": 0.0}, "threshold_shift_V": -0.139, "largest_force_left_eV_per_angstrom": 0.098, "dopants": {"Ga": {"effective_coordination_number": 4.26, "oxygen_bond_angstrom": 1.882, "share_of_its_oxygens_on_Si": 0.38, "share_of_its_oxygens_on_Hf": 0.5}, "Pa": {"effective_coordination_number": 5.47, "oxygen_bond_angstrom": 2.197, "share_of_its_oxygens_on_Si": 0.37, "share_of_its_oxygens_on_Hf": 0.53}}, "Si_O_Si_bridges": 40, "oxygens_on_one_Si": 16, "O_O_bonds": 0}, "structure_from_the_learned_potentials": {"cell_angstrom": [10.5, 10.5, 30.0], "elements": "Si Si O O Si O O Si O Si Si Si O O O O Si Si O O O O Si O O O O O Si O Si O O O O O Si O Si O Si O O O O O O O O O Si O Si Si Si Si O Si O O O O O Si Si O O O O O O Si O Hf O Hf O O O O O O O O O Hf O Hf Hf O O O O O O Hf Hf O Hf Hf O O O O O O Hf Hf O Hf Hf Hf O O Hf O Hf O O Hf O Hf O O Hf Hf O Hf O O O O O O Hf O O O O Hf O Hf O O Pa Pa O O O O O O O O Pa O O O Ga O Pa O Ga O O Pa O O Pa O", "tags": "01100001000110100010110101011010010101101011100000010111000111101101010122212111112121121221121211112112222111212221222222221211222111221122111111111111111111111111111111", "positions_angstrom": [[4.136, 7.156, 6.591], [3.346, 9.952, 13.301], [5.41, 1.061, 11.029], [8.192, 3.64, 8.909], [0.783, 10.255, 6.243], [3.46, 0.611, 9.275], [5.888, 6.121, 8.809], [9.304, 0.766, 16.932], [10.328, 5.417, 8.187], [1.398, 2.364, 6.736], [1.23, 7.497, 6.162], [7.518, 5.816, 12.375], [3.115, 0.083, 11.819], [1.045, 3.868, 6.312], [3.242, 2.559, 10.764], [9.166, 0.664, 9.108], [3.33, 0.616, 7.667], [4.938, 7.411, 9.206], [4.791, 8.482, 16.984], [4.761, 0.127, 7.128], [7.621, 4.24, 16.139], [2.877, 4.056, 16.705], [5.347, 4.935, 7.787], [10.389, 2.291, 13.754], [4.253, 4.158, 8.696], [6.515, 7.295, 14.601], [7.31, 9.97, 7.344], [1.481, 6.7, 10.087], [9.501, 7.663, 11.467], [4.71, 5.647, 6.471], [8.499, 3.533, 10.482], [0.608, 2.029, 8.117], [0.932, 1.259, 5.607], [8.544, 1.811, 15.925], [3.703, 7.352, 8.149], [3.212, 5.016, 10.964], [5.804, 9.42, 7.412], [7.696, 2.411, 11.389], [2.94, 4.391, 15.113], [8.168, 1.87, 6.962], [10.435, 1.616, 9.575], [9.794, 10.191, 6.839], [5.684, 2.406, 13.263], [2.698, 8.707, 18.904], [4.143, 7.401, 10.605], [0.265, 6.257, 5.718], [1.03, 7.616, 7.791], [5.348, 8.243, 6.344], [2.071, 10.156, 7.261], [5.714, 8.797, 8.916], [7.937, 3.423, 7.335], [10.011, 2.968, 10.418], [8.584, 0.428, 7.586], [3.8, 1.039, 10.748], [4.062, 3.868, 10.29], [2.784, 6.556, 11.032], [6.418, 3.913, 7.159], [10.377, 4.962, 6.625], [2.784, 7.264, 5.734], [5.552, 3.668, 10.897], [0.694, 0.838, 10.762], [8.24, 4.949, 11.186], [5.915, 5.888, 12.439], [0.256, 6.779, 8.956], [6.108, 2.366, 11.699], [0.017, 6.863, 12.463], [2.973, 2.084, 7.038], [9.544, 7.333, 9.855], [0.846, 8.879, 5.391], [3.25, 3.048, 14.262], [8.918, 4.305, 6.38], [4.538, 2.082, 14.392], [3.595, 0.368, 24.544], [10.215, 7.365, 23.081], [6.081, 2.116, 22.781], [4.528, 5.52, 20.25], [6.078, 5.615, 22.788], [4.607, 7.449, 20.932], [7.481, 7.162, 16.945], [7.693, 0.586, 20.479], [1.442, 4.969, 14.668], [9.336, 5.673, 18.685], [0.83, 9.114, 22.789], [7.623, 3.308, 20.068], [0.827, 5.616, 22.794], [8.922, 9.248, 20.484], [4.872, 0.586, 21.051], [2.302, 2.116, 24.173], [6.119, 7.614, 18.372], [8.843, 3.864, 24.55], [8.804, 2.121, 22.585], [0.988, 8.319, 16.624], [7.798, 8.358, 19.16], [3.557, 2.123, 22.589], [8.683, 9.766, 16.753], [10.214, 3.865, 23.078], [3.176, 2.299, 20.393], [3.063, 0.303, 17.147], [8.505, 5.42, 20.442], [9.251, 2.064, 20.355], [6.08, 9.114, 22.786], [1.772, 9.557, 13.646], [9.961, 3.923, 20.922], [3.555, 9.113, 22.592], [3.593, 3.865, 24.547], [8.801, 5.614, 22.593], [2.301, 5.614, 24.178], [3.896, 9.35, 20.428], [4.369, 1.868, 18.918], [2.962, 7.521, 17.293], [2.3, 9.114, 24.176], [5.031, 0.158, 17.298], [8.843, 0.368, 24.54], [8.842, 7.365, 24.551], [7.55, 9.114, 24.174], [8.175, 5.19, 13.75], [10.218, 0.366, 23.072], [6.402, 3.864, 24.599], [3.552, 5.614, 22.591], [7.552, 2.116, 24.17], [3.592, 7.364, 24.546], [4.968, 0.366, 23.075], [6.404, 0.367, 24.599], [1.152, 3.864, 24.605], [1.628, 4.219, 18.156], [7.55, 5.614, 24.176], [9.51, 7.287, 20.959], [6.209, 1.845, 19.945], [1.155, 0.366, 24.599], [1.152, 7.367, 24.609], [6.402, 7.366, 24.602], [4.344, 6.344, 18.41], [2.434, 0.309, 20.336], [10.196, 0.364, 20.991], [4.964, 3.865, 23.074], [8.804, 9.111, 22.591], [4.993, 3.59, 20.921], [9.66, 6.174, 15.713], [0.83, 2.117, 22.786], [4.964, 7.363, 23.075], [10.376, 9.09, 19.012], [4.684, 6.87, 13.678], [5.395, 9.571, 19.054], [1.444, 6.204, 17.978], [10.341, 0.38, 12.744], [9.834, 3.909, 15.074], [4.221, 5.325, 14.835], [8.021, 7.358, 12.069], [9.45, 1.311, 18.465], [9.722, 8.726, 14.367], [6.201, 10.262, 15.647], [1.465, 2.338, 19.144], [6.555, 5.916, 19.79], [0.374, 0.616, 16.515], [7.687, 9.267, 14.796], [5.237, 2.169, 15.859], [2.894, 7.431, 15.216], [3.896, 0.617, 14.262], [6.922, 2.59, 16.489], [8.35, 0.241, 13.393], [1.03, 7.431, 14.27], [2.719, 6.875, 12.623], [7.575, 5.982, 15.471], [6.632, 1.488, 17.959], [0.1, 3.625, 16.876], [9.845, 7.415, 17.661], [2.847, 4.362, 19.833], [4.482, 8.83, 13.341], [1.392, 0.159, 18.353], [9.836, 9.231, 11.606]]}, "structure_after_r2SCAN": {"cell_angstrom": [10.5, 10.5, 30.0], "elements": "Si Si O O Si O O Si O Si Si Si O O O O Si Si O O O O Si O O O O O Si O Si O O O O O Si O Si O Si O O O O O O O O O Si O Si Si Si Si O Si O O O O O Si Si O O O O O O Si O Hf O Hf O O O O O O O O O Hf O Hf Hf O O O O O O Hf Hf O Hf Hf O O O O O O Hf Hf O Hf Hf Hf O O Hf O Hf O O Hf O Hf O O Hf Hf O Hf O O O O O O Hf O O O O Hf O Hf O O Pa Pa O O O O O O O O Pa O O O Ga O Pa O Ga O O Pa O O Pa O", "tags": "01100001000110100010110101011010010101101011100000010111000111101101010122212111112121121221121211112112222111212221222222221211222111221122111111111111111111111111111111", "positions_angstrom": [[4.136, 7.156, 6.591], [3.456, 10.004, 13.284], [5.453, 1.107, 10.978], [8.192, 3.64, 8.909], [0.783, 10.255, 6.243], [3.46, 0.611, 9.275], [5.888, 6.121, 8.809], [9.506, 0.976, 16.771], [10.328, 5.417, 8.187], [1.398, 2.364, 6.736], [1.23, 7.497, 6.162], [7.607, 5.875, 12.307], [3.159, 0.189, 11.845], [1.045, 3.868, 6.312], [3.273, 2.594, 10.755], [9.166, 0.664, 9.108], [3.33, 0.616, 7.667], [4.938, 7.411, 9.206], [4.944, 8.691, 16.828], [4.761, 0.127, 7.128], [7.746, 4.442, 16.106], [2.956, 4.32, 16.659], [5.347, 4.935, 7.787], [10.496, 2.434, 13.646], [4.253, 4.158, 8.696], [6.592, 7.365, 14.5], [7.31, 9.97, 7.344], [1.485, 6.679, 10.076], [9.552, 7.77, 11.434], [4.71, 5.647, 6.471], [8.544, 3.565, 10.463], [0.608, 2.029, 8.117], [0.932, 1.259, 5.607], [8.75, 2.073, 15.806], [3.703, 7.352, 8.149], [3.241, 5.043, 10.992], [5.804, 9.42, 7.412], [7.727, 2.473, 11.379], [3.023, 4.467, 15.036], [8.168, 1.87, 6.962], [10.435, 1.623, 9.565], [9.794, 10.191, 6.839], [5.702, 2.46, 13.216], [2.862, 8.962, 18.779], [4.144, 7.422, 10.603], [0.265, 6.257, 5.718], [1.03, 7.616, 7.791], [5.348, 8.243, 6.344], [2.071, 10.156, 7.261], [5.714, 8.797, 8.916], [7.937, 3.423, 7.335], [10.048, 2.996, 10.386], [8.584, 0.428, 7.586], [3.839, 1.085, 10.722], [4.085, 3.907, 10.29], [2.787, 6.574, 11.018], [6.418, 3.913, 7.159], [10.377, 4.962, 6.625], [2.784, 7.264, 5.734], [5.585, 3.717, 10.865], [0.711, 0.884, 10.774], [8.335, 5.008, 11.132], [6.009, 5.928, 12.337], [0.256, 6.779, 8.956], [6.139, 2.415, 11.654], [0.088, 6.996, 12.429], [2.973, 2.084, 7.038], [9.563, 7.387, 9.837], [0.846, 8.879, 5.391], [3.245, 3.025, 14.314], [8.918, 4.305, 6.38], [4.594, 2.138, 14.369], [3.884, 0.612, 24.329], [10.504, 7.609, 22.865], [6.37, 2.36, 22.565], [4.741, 5.754, 20.064], [6.368, 5.859, 22.572], [4.886, 7.695, 20.715], [7.693, 7.426, 16.742], [7.95, 0.816, 20.312], [1.539, 5.04, 14.54], [9.55, 5.804, 18.507], [1.119, 9.358, 22.573], [7.882, 3.541, 19.9], [1.116, 5.86, 22.579], [9.151, 9.498, 20.275], [5.15, 0.815, 20.847], [2.591, 2.36, 23.957], [6.326, 7.834, 18.202], [9.132, 4.108, 24.334], [9.093, 2.365, 22.37], [1.121, 8.422, 16.426], [8.034, 8.544, 18.971], [3.846, 2.367, 22.373], [8.848, 9.999, 16.564], [10.504, 4.11, 22.862], [3.43, 2.555, 20.208], [3.224, 0.477, 17.055], [8.709, 5.619, 20.261], [9.524, 2.309, 20.178], [6.369, 9.359, 22.57], [1.896, 9.573, 13.635], [10.243, 4.173, 20.703], [3.844, 9.358, 22.377], [3.882, 4.109, 24.332], [9.09, 5.858, 22.377], [2.59, 5.858, 23.962], [4.131, 9.593, 20.235], [4.607, 2.085, 18.73], [3.147, 7.737, 17.178], [2.59, 9.358, 23.96], [5.196, 0.37, 17.128], [9.133, 0.612, 24.324], [9.131, 7.609, 24.335], [7.839, 9.358, 23.958], [8.287, 5.27, 13.685], [10.507, 0.61, 22.857], [6.691, 4.108, 24.383], [3.841, 5.858, 22.375], [7.841, 2.36, 23.954], [3.881, 7.608, 24.33], [5.257, 0.61, 22.859], [6.694, 0.611, 24.383], [1.441, 4.108, 24.389], [1.684, 4.488, 18.102], [7.839, 5.858, 23.96], [9.755, 7.517, 20.709], [6.462, 2.071, 19.764], [1.444, 0.61, 24.383], [1.441, 7.611, 24.393], [6.691, 7.61, 24.386], [4.523, 6.576, 18.236], [2.704, 0.586, 20.174], [10.48, 0.595, 20.759], [5.253, 4.109, 22.858], [9.093, 9.356, 22.375], [5.245, 3.824, 20.705], [9.839, 6.411, 15.553], [1.119, 2.361, 22.57], [5.254, 7.607, 22.859], [10.569, 9.326, 18.791], [4.793, 6.917, 13.587], [5.631, 9.774, 18.867], [1.581, 6.482, 17.955], [10.486, 0.382, 12.761], [9.977, 3.973, 14.931], [4.34, 5.288, 14.626], [8.082, 7.431, 12.037], [9.672, 1.498, 18.308], [9.875, 8.962, 14.211], [6.414, 10.424, 15.507], [1.631, 2.572, 19.026], [6.767, 6.127, 19.565], [0.578, 0.83, 16.378], [7.843, 9.35, 14.701], [5.362, 2.295, 15.799], [3.072, 7.418, 15.144], [4.024, 0.633, 14.292], [7.072, 2.785, 16.368], [8.506, 0.401, 13.369], [1.146, 7.467, 14.234], [2.731, 6.942, 12.599], [7.726, 6.122, 15.363], [6.874, 1.65, 17.804], [0.228, 3.865, 16.754], [10.02, 7.586, 17.558], [3.053, 4.595, 19.668], [4.576, 8.878, 13.232], [1.567, 0.411, 18.274], [9.839, 9.344, 11.531]]}, "run_times": ["melt and quench of 2 cells with the learned potential PET-MAD, 64 runs (170 atoms): 2,707 to 6,638 s each on 4 vCPUs (AMD EPYC, Intel Xeon).", "r²SCAN relaxation, 128 runs (170 atoms): 291 to 1,567 s each on 16 vCPUs (AMD EPYC, Intel Xeon).", "HSE06 single point, 4 runs (170 atoms): 476 to 1,054 s each on 16 vCPUs (AMD EPYC, Intel Xeon)."]}